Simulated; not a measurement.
{"formula": "Mg2Ag8Au", "space_group": "C2/m", "property": "plasma frequency and Fermi velocity", "method": {"name": "r²SCAN", "program": "The DFT code and BoltzTraP2 26.3.1", "known_error": "In our tests on 28 metals, its plasma frequencies missed the measured ones by 13% in the median and were mostly too high, most of all in the magnets Fe and FeSn, at 1.7 and 2.6 times the measured."}, "notes": ["BoltzTraP2 interpolated the bands from 6959 irreducible k-points. The sums over the Fermi surface are at 300 K, without spin–orbit coupling. The plasma frequency is Drude's, unscreened. All electrons are taken to have one mean free path λ, which isn't calculated. Correlations that make electrons heavier are left out."], "values": {"plasma_frequency_eV": 7.32, "rms_fermi_velocity_1e5_m_per_s": 11.7, "resistivity_times_mean_free_path_1e-16_ohm_m2": 11.2, "lowest_plasma_frequency_eV": 7.13, "highest_plasma_frequency_eV": 7.48, "resistivity_times_mean_free_path_along_best_axis_1e-16_ohm_m2": 10.8, "resistivity_times_mean_free_path_along_worst_axis_1e-16_ohm_m2": 11.6}, "structure": {"cell": {"a": 14.815, "b": 4.123, "c": 6.553, "beta": 106.13}, "sites": [["Mg", "4i", 0.2766, 0, 0.3508], ["Ag", "4i", 0.0926, 0, 0.4524], ["Ag", "4i", 0.1796, 0, 0.9074], ["Ag", "4i", 0.3604, 0, 0.8146], ["Ag", "4i", 0.4571, 0, 0.2738], ["Au", "2a", 0, 0, 0]], "relaxed_in": "r²SCAN", "starting_structure": "a calculated one from the Alexandria database"}, "ground_state": {"method": "r²SCAN", "program": "dft", "energy_above_hull_meV_per_atom": 59, "magnetic_order": "none"}, "notes_on_the_results": {"notes": ["The plasma frequency is 7.48 eV at 12° from [10−1], 7.33 along b and 7.13 at 32° from [101], with a root mean square of 7.32. On their own k-mesh, these sums have 0.26 states per eV and atom at the Fermi level.", "The resistivity times λ is 10.8 × 10⁻¹⁶ Ω m² at 10° from [10−1], 11.1 along b and 11.6 at 31° from the normal to the ab plane, with a harmonic mean of 11.2."]}, "run_times": {"this_property": ["r²SCAN single point with band energies, 21 runs (11 atoms, 240 k-points): from 17 s (bands at 121 k-points) to 61 s (bands at 773 k-points) on 16 vCPUs, summing to 13 min.", "BoltzTraP2, band interpolation and Boltzmann transport, 4 runs (11 atoms, 5 bands): from 11 s (896 irreducible k-points) to 34 s (2,471 irreducible k-points) on 4 vCPUs (Intel Xeon), summing to 71 s.", "BoltzTraP2, band interpolation and Boltzmann transport (11 atoms, 5 bands, 6,959 irreducible k-points): 2.1 min on 32 vCPUs (Intel Xeon).", "Together these used 4.6 vCPU-hours."]}}